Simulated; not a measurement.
{"step": "Ti(NH3)I3* → TiI3* + NH3*", "face": "TiN(100)", "about": "Part of a network of reactions for the thermal atomic layer deposition of TiN on itself. The slab was cut from the crystal at rev-vdW-DF2's lattice (a = 4.230 Å), and is 6.4 Å thick, with its lowest 50% of atoms held and N and Ti outermost. In rev-vdW-DF2 it had the lowest surface energy of 6 endings with the film's own formula, of 6 low-index faces that aren't polar, each in its smallest cell. In rev-vdW-DF2's tests of this slab with Cl, CO and an adatom, a finer k-mesh than the energies' moved an energy of adsorption by up to 0.03 eV (1.4%), a wider cell (where the site was the same) by 0.010 eV (0.5%), and more held layers by 0.12 eV (6.2%), where the percentages are of those energies' mean size. Its low work function can bring the program's warning of density in the vacuum, but 7.5 Å more vacuum moved the energies of NH₃, NH₂ and Br by under 0.001 eV (0.1% of their binding). Vibrations are taken on a rigid slab, so by the reduced mass the stretch of a bond to one of its N, other than H's, can be a quarter or more too low.", "method": "Plane-wave PAW DFT in our DFT code. rev-vdW-DF2 made the structures and vibrations, from starts that learned potentials proposed, and r²SCAN+rVV10, optB88-vdW and RPBE are single points on those structures. optB88-vdW is close kin to rev-vdW-DF2, so their agreement shows little, and RPBE has no dispersion, so it binds large fragments too weakly. A star marks what is adsorbed. Each fragment is alone in its cell on a clean face, where a film that grows is crowded and rough. Energies are electronic, with no zero-point energy unless they say so. The slab is Ti48N48, with its lowest 48 atoms held, in a cell of 1.07 nm² by 22.5 Å, with a dipole correction. Its k-mesh is 2×2 shifted for structures and 3×3 for energies, which are extrapolated from a Gaussian smearing of 0.2 eV. Each energy had a search for lower electronic states. rev-vdW-DF2's also tested for a magnet, and the other methods have spin only where it found one. Wavenumbers are with the slab held still, so by the reduced mass the stretch of a bond to one of its atoms is too low, by up to about half where that atom is much the lighter. Reactants and products are each at their lowest found, and apart, from runs that aren't among those timed here. Atoms count as bonded within 1.22 times the sum of their covalent radii plus 0.1 Å, and hollows of different stacking aren't told apart.", "search": "The learned potential PET-MAD began 18 scans and 40 guesses with the bonds half made, and refined the lowest, which it also tried at 24 other places. Another learned potential climbed from 32 copies of the lowest tops. DFT tried 3 of the lowest paths, and a lower one may exist. Moves between sites and conformers are taken to be faster than the step. One calculator jumped between all these structures, which is the likely cause of any warning on its trajectory's energy.", "known_errors": ["Against 15 barriers of small molecules on Ru, Rh, Ir and NiAl, derived from measurements (three are those of functionals that match molecular beams, one of them RPBE), the mean absolute error was 0.41 eV (46% of the mean size) in rev-vdW-DF2, 0.50 (55%) in r²SCAN+rVV10, 0.35 (39%) in optB88-vdW and 0.16 (18%) in RPBE. On average rev-vdW-DF2 put the 7 from the gas 0.56 eV (77%) too low, the 5 splittings on the surface 0.29 eV (31%) too low and the 3 recombinations 0.28 eV (22%) too high. In rev-vdW-DF2, 29 differences between them of over 0.2 eV (0.87 on average) were 58% off, and 86% had the right sign. So rev-vdW-DF2 missed our pass mark (0.2 eV and 25%, with differences under 50% off and 85% right in sign). RPBE met it. Trends between faces are barely tested. No measured case had a halogen, a precursor or a large ligand, or was on Mo or a silicide.", "In all 26 whole reactions that were checked against tabulated enthalpies (of metal halides, carbonyls and RuO₄), all four methods put the way from the gaseous precursor to the film too far uphill, by a mean 1.6 to 1.9 eV a molecule (47% to 57% of the mean size). Their spread doesn't show this error, and how it's shared among the steps is unknown.", "A random 162 steps were searched again on PET-MAD alone, about three times as hard and from another seed. In rev-vdW-DF2 its top was over 0.1 eV lower (about 14% of a typical barrier) in 24, and that much higher in 11. Only 10 of the lower ones were converged saddles that lead to the products, and those were at most 0.5 eV lower.", "As a test of the program alone, VASP made r²SCAN+rVV10 single points on the same structures for 1099 steps of smaller fragments without spin. Its barriers differed from our DFT code's by a mean 0.004 eV (0.6% of their mean size), and by at most 0.03."], "outcome": "The top is a saddle that was converged on DFT's forces, with a negative curvature along its mode. DFT relaxations from its two sides gave the structures before and after it. Those could stop at 0.05 eV/Å, so either may be a shelf and no true minimum.", "top_above_the_reactants_eV": {"r²SCAN+rVV10": 0.46, "optB88-vdW": 0.41, "RPBE": 0.38}, "reaction_energy_eV": {"rev-vdW-DF2": 0.25, "r²SCAN+rVV10": 0.3, "optB88-vdW": 0.24, "RPBE": 0.1, "range": "0.20 eV, 90% of their mean size (0.06 eV without RPBE)", "signs": "agree"}, "rates": {"about": "By transition-state theory, at kT/h over the highest in free energy of the top and the two sides, with no tunnelling, diffusion or count of equivalent paths. Where two fragments meet, a constant is per site, and is to be multiplied by both coverages. The adsorbate's atoms vibrate harmonically on a rigid slab, with imaginary modes and those under 50 cm⁻¹ raised to that, which understates the entropy of what is loosely bound.", "°C": [200, 300, 400], "forward": {"rev-vdW-DF2_zero_point_change_to_the_top_eV": 0.0, "rev-vdW-DF2_prefactor_over_the_top_at_300_°C_per_s": "4.0e+12", "log10_rate_constant_per_s": {"rev-vdW-DF2": [7.6, 8.5, 9.1], "r²SCAN+rVV10": [7.6, 8.5, 9.1], "optB88-vdW": [8.2, 9.0, 9.5], "RPBE": [8.5, 9.2, 9.7], "range": [0.9, 0.7, 0.6], "range_without_RPBE": [0.6, 0.5, 0.4]}}, "backward": {"rev-vdW-DF2_zero_point_change_to_the_top_eV": 0.01, "rev-vdW-DF2_prefactor_over_the_top_at_300_°C_per_s": "4.4e+11", "log10_rate_constant_per_s": {"rev-vdW-DF2": [9.2, 9.6, 9.9], "r²SCAN+rVV10": [9.8, 10.1, 10.3], "optB88-vdW": [9.7, 10.0, 10.3], "RPBE": [8.5, 9.1, 9.4], "range": [1.3, 1.0, 0.9], "range_without_RPBE": [0.6, 0.5, 0.4]}}}, "in_rev-vdW-DF2": {"apart": {"Ti(NH3)I3*": "Ti to 1 N and 4 Ti; I to 1 Ti (×3); N to 1 Ti", "TiI3*": "Ti to 1 N and 4 Ti; I to 1 Ti (×3)", "NH3*": "N to 1 Ti"}, "along_the_path": {"before": {"eV_against_the_top_on_the_structures_mesh": -0.46, "parting_Ti1–N5_Å": 2.34, "bonded": "Ti to 1 N and 4 Ti; I to 1 Ti (×3); N to 1 Ti"}, "top": {"eV_against_the_top_on_the_structures_mesh": 0.0, "parting_Ti1–N5_Å": 3.58, "bonded": "Ti to 2 N and 2 Ti; I to 1 Ti (×3); N to 1 Ti"}, "after": {"eV_against_the_top_on_the_structures_mesh": -0.54, "parting_Ti1–N5_Å": 4.78, "bonded": "Ti to 1 N and 4 Ti; I to 1 Ti (×3); N to 1 Ti"}}, "at_the_top": {"bonds_to_the_slab_Å": {"Ti1–N(s)": [2.05, 2.55], "Ti1–Ti(s)": [2.53, 2.7], "I2–Ti(s)": [3.07], "I3–Ti(s)": [3.08], "I4–Ti(s)": [3.18], "N5–Ti(s)": [2.27]}, "own_bonds_Å": {"Ti1–I2": 2.78, "Ti1–I3": 2.75, "Ti1–I4": 2.85, "N5–H6": 1.03, "N5–H7": 1.03, "N5–H8": 1.03}, "bader_charge_e": -0.41, "bader_charges_e": {"Ti1": 1.33, "I2": -0.58, "I3": -0.57, "I4": -0.6, "N5": -1.1, "H6": 0.38, "H7": 0.37, "H8": 0.38}, "work_function_eV": {"clean": 3.17, "with_it": 4.26}, "d_band_centre_of_the_bonded_atoms_when_clean_eV": 0.79, "moment_of_the_cell_μB": 0.42, "largest_move_of_a_slab_atom_Å": 0.17, "wavenumbers_cm-1": "11 40 45 49 56 64 68 78 100 158 165 205 219 232 270 307 567 573 1191 1587 1601 3260 3342 3404", "structure_Å": "Ti1 0.00 0.00 1.86; I2 2.54 0.01 2.99; I3 -1.84 -1.75 2.93; I4 -1.11 2.40 2.92; N5 1.37 -3.29 2.25; H6 0.46 -3.17 2.71; H7 1.68 -4.25 2.42; H8 2.02 -2.65 2.72; Ti(s) -1.33 -1.34 -0.08; Ti(s) 0.48 1.42 -0.18; N(s) -1.59 0.80 0.04; N(s) 0.77 -0.76 0.11; Ti(s) 2.94 -0.37 -0.03; Ti(s) -2.05 2.92 -0.07; Ti(s) 1.27 -2.96 0.00"}}, "doubts": ["Some of these results are doubtful; see the notes after them."], "notes_on_the_results": {"doubts": ["On a rigid slab the saddle has no imaginary mode, so its lowest one is left out of the rates.", "The minimum just after the top lies 0.33 eV below the products apart, so the way back from there is that much higher."]}, "run_times": ["a search for a fragment's poses with the learned potential PET-MAD (104 atoms): 959 s on 16 vCPUs (Intel Xeon).", "a search for a step's saddles with the learned potential PET-MAD (104 atoms): 602 s on 16 vCPUs (AMD EPYC).", "rev-vdW-DF2 search for a saddle and its ends in our DFT code, with the learned potential PET-MAD choosing the steps, 2 runs (104 atoms): 1,114 to 3,688 s each on 16 vCPUs (AMD EPYC).", "rev-vdW-DF2 relaxation of a slab in our DFT code (96 atoms): 72 s on 16 vCPUs (Intel Xeon).", "rev-vdW-DF2 single point on a slab in our DFT code, with a search for lower electronic states, 2 runs (96 atoms): 50 to 317 s each on 16 vCPUs (AMD EPYC, Intel Xeon).", "r²SCAN+rVV10 single point on a slab in our DFT code, with a search for lower electronic states (96 atoms): 131 s on 16 vCPUs (AMD EPYC).", "optB88-vdW single point on a slab in our DFT code, with a search for lower electronic states (96 atoms): 105 s on 16 vCPUs (Intel Xeon).", "RPBE single point on a slab in our DFT code, with a search for lower electronic states (96 atoms): 47 s on 16 vCPUs (Intel Xeon).", "searches for saddles and their ends with a learned potential, and not DFT (104 atoms): 31 s on one shared H100.", "rev-vdW-DF2 single point on a slab in our DFT code, with a search for lower electronic states (104 atoms): 356 s on 32 vCPUs (Intel Xeon).", "r²SCAN+rVV10 single point on a slab in our DFT code, with a search for lower electronic states (104 atoms): 526 s on 32 vCPUs (AMD EPYC).", "optB88-vdW single point on a slab in our DFT code, with a search for lower electronic states (104 atoms): 610 s on 32 vCPUs (Intel Xeon).", "RPBE single point on a slab in our DFT code, with a search for lower electronic states (104 atoms): 215 s on 32 vCPUs (Intel Xeon).", "rev-vdW-DF2 force constants of an adsorbate by finite differences in our DFT code, 2 runs (104 atoms): 1,224 to 1,743 s each on 16 vCPUs (Intel Xeon)."]}